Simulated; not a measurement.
{"formula": "BaTe", "space_group": "P6_3/mmc", "property": "point defect", "of": {"defect": "F on Te's site"}, "method": {"name": "HSE06 supercell at one k-point, with the atoms held where r²SCAN+rVV10 left them after a search in PBEsol, and corrected for its size", "program": "VASP 6.6.1, with our DFT code for the band gap and the permittivities, and pydefect 0.10.1 for the correction"}, "notes": ["Charges from +1 to −1 were calculated, in a supercell of 48 atoms whose images lie 9.6 Å apart. There, at one mean-value k-point, away from Γ, VASP relaxed 13 defect structures with PBEsol, and then, with r²SCAN+rVV10, the best at each charge that the defect held. A relaxation stops, often at its first step in the second functional, once it is predicted to gain under 4 meV more in the first or 8 meV in the second, and that gain is counted. One that runs out of steps may have up to 50 meV left. The size correction (after Kumagai and Oba) uses a static permittivity of 9.3 to 13.2 by axis.", "Only the nearest neighbours are listed, so longer bonds may be left out.", "A shallow level's depth isn't the hybrid's own, since the model takes its mass and permittivity from the study in r²SCAN.", "The remaining notes are on the crystal's structure and ground state.", "The gap in r²SCAN+rVV10 is typically 20 to 30% too narrow, by our tests."], "caution": "Some of these results are doubtful; see the notes after them.", "values": {"host_band_gap_eV": 2.01, "stable_charges": [1, 0], "transition_levels": [{"charges": "+1/0", "above_valence_band_eV": 1.95, "below_conduction_band_eV": 0.06, "kind": "shallow donor"}]}, "structure": {"cell": {"a": 4.803, "c": 8.586}, "sites": [["Ba", "2c", "1/3", "2/3", 0.25], ["Te", "2a", 0, 0, 0]], "relaxed_in": "r²SCAN+rVV10", "starting_structure": "a calculated one from the Alexandria database"}, "ground_state": {"method": "r²SCAN+rVV10", "program": "our DFT code", "energy_above_hull_meV_per_atom": 79, "magnetic_order": "none"}, "notes_on_the_results": {"notes": ["VASP then ran HSE06 on three of the defect's structures and on the perfect cell, with the atoms held. Those are the states that were stable in r²SCAN or might become so, and the hybrid hasn't tested any other charge. The valence-band top is the perfect cell's highest level, moved by r²SCAN's step from its k-point to the true top, and the gap of 2.0 eV is HSE06's by our DFT code. These values leave out spin–orbit coupling, which narrows the ground state's gap by 0.09 eV.", "As the Fermi level rises through the gap, the defect's charge goes from +1 to 0. (+1/0) is shallow: no deeper state of its electron was found, and a hydrogen-like model with a calculated band mass of 0.48 free-electron masses binds it by roughly 0.06 eV. No negative state was found to be stable in the gap (though the crossing (+1/−1) lies only 0.21 eV inside the conduction band).", "Counting from the valence-band top, the study from r²SCAN+rVV10's energies, in the same gap, has (+1/0) shallow, about 0.06 eV from the conduction-band bottom by a hydrogen-like model.", "At a charge of +1, it has 3 Ba at 2.67 to 2.74 Å, where Te had 6 Ba at 3.51 Å (of which 3 Ba are now 4.70 to 4.77 Å away), and lies 1.5 Å off the site.", "At a charge of −1 the extra electrons spread widely from each of the search's usual starting structures that settled in PBEsol, whose conduction band lies too low. So four distorted starting structures were relaxed again at a k-point where that band lies 0.20 eV higher. None gave a settled structure with those electrons localised in the gap. A DX centre isn't ruled out.", "The remaining notes are on the crystal's structure and ground state.", "The crystal lies 79 meV per atom above another structure of this formula, a measured one (COD 9008602) in space group Fm-3m."], "on_the_method": {"known_error": "Twenty donors' levels were 0.13 eV from measured ones on average, but the eight deeper than 0.1 eV were 0.3 off and the worst 1.2."}}, "run_times": {"this_property": ["Our DFT code, r²SCAN single point, 2 runs (4 atoms): 4 s (75 k-points) and 5 s (320 k-points) on 4 vCPUs (AMD EPYC).", "Our DFT code, r²SCAN single point with band energies, 3 runs (4 atoms): from 5 s (75 k-points, bands at 19 k-points) to 7 s (144 k-points, bands at 4 k-points) on 4 vCPUs, summing to 19 s.", "Our DFT code, HSE06 single point with band energies (4 atoms, 75 k-points, bands at 1 k-point): 20 s on 16 vCPUs (Intel Xeon).", "Our DFT code, r²SCAN DFPT Γ-point phonons, permittivity and Born charges with their ground state (4 atoms, 144 k-points, 405-point k-mesh for the density and further k-points of its own for the field's response): 99 s on 4 vCPUs (Intel Xeon).", "pydefect, finite-size charge corrections, 17 runs: 2 to 5 s each on 4 vCPUs, summing to 53 s.", "Its runs, timed or not, include those on the perfect crystal, and the semilocal search for the defect's structures."]}}